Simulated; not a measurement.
{"formula": "MnUSe4", "space_group": "P2/m", "property": "plasma frequency and Fermi velocity", "method": {"name": "r²SCAN+rVV10", "program": "The DFT code and BoltzTraP2 26.3.1", "known_error": "In our tests on 28 metals, its plasma frequencies missed the measured ones by 13% in the median and were mostly too high, most of all in the magnets Fe and FeSn, at 1.7 and 2.6 times the measured."}, "notes": ["BoltzTraP2 interpolated the bands from 1837 irreducible k-points. The sums over the Fermi surface are at 300 K, without spin–orbit coupling. The plasma frequency is Drude's, unscreened. All electrons are taken to have one mean free path λ, which isn't calculated. Correlations that make electrons heavier are left out.", "In reality an actinide's 5f bands are much changed by spin–orbit coupling and by correlation, which are left out, so these figures are only a rough guide wherever those bands reach the Fermi level.", "These are the figures of the magnetic order that is given, and can change much with that order.", "The remaining notes are on the crystal's structure and ground state.", "A partly filled 5f shell has several states in r²SCAN, and a calculation can end in one that is up to 0.1 eV per atom above the lowest, with another gap and another ranking of the magnetic orders.", "The ground state's moments on uranium are the spins alone, without the orbital moments that spin–orbit coupling brings. The real moments on uranium, and their order, may be quite different, or they may vanish.", "r²SCAN puts the filled 5f levels of uranium too high and the empty ones too low, which can close a gap, and then makes its magnetic order unreliable.", "Without a U, r²SCAN+rVV10 can turn an insulating sulfide or selenide with moments into a metal, as r²SCAN did GaV₄S₈ in our tests, though most such metals had no gap in HSE06 either.", "r²SCAN+rVV10 can give a metal moments that are too large, or that the real one lacks, and can choose the wrong order."], "caution": "The crystal's structure or ground state is in some doubt; see the notes after the results.", "values": {"plasma_frequency_eV": 1.62, "rms_fermi_velocity_1e5_m_per_s": 3.04, "resistivity_times_mean_free_path_1e-16_ohm_m2": 61.1, "lowest_plasma_frequency_eV": 0.85, "highest_plasma_frequency_eV": 1.89, "resistivity_times_mean_free_path_along_best_axis_1e-16_ohm_m2": 45.6, "resistivity_times_mean_free_path_along_worst_axis_1e-16_ohm_m2": 183, "spin_polarisation_of_current_percent": 100}, "structure": {"cell": {"a": 6.393, "b": 3.947, "c": 6.155, "beta": 88.55}, "sites": [["Mn", "1a", 0, 0, 0], ["U", "1e", 0.5, 0.5, 0], ["Se", "2m", 0.3106, 0, 0.2555], ["Se", "2n", 0.1551, 0.5, 0.7584]], "relaxed_in": "r²SCAN+rVV10", "starting_structure": "a calculated one from the Alexandria database"}, "ground_state": {"method": "r²SCAN+rVV10", "program": "dft", "energy_above_hull_meV_per_atom": 92, "magnetic_order": "ferromagnetic"}, "notes_on_the_results": {"notes": ["The plasma frequency is 0.85 eV at 3° from c and 1.89 across that direction, with a root mean square of 1.62.", "The resistivity times λ is 45.6 × 10⁻¹⁶ Ω m² at 5° from the normal to the bc plane, 46.0 along b and 183 at 5° from c, with a harmonic mean of 61.1.", "The mean plasma frequency is 1.62 eV for the majority spin and 0.00 eV for the minority spin, which add in squares. In these sums the two spins have 0.28 and 0.00 states per eV and atom. With one relaxation time, the current's spin polarisation is 100%, in favour of the majority spin.", "The remaining notes are on the crystal's structure and ground state.", "The gap depends on the magnetic order: on the k-points of the final runs in r²SCAN+rVV10, an order with opposed spins at +16.5 meV per Mn or U atom has a gap of about 0.5 eV, where the given order has none."]}, "run_times": {"this_property": ["r²SCAN+rVV10 single point with band energies, 6 runs (6 atoms, 560 k-points, spin-polarised): from 27 s (bands at 320 k-points) to 76 s (bands at 919 k-points) on 16 vCPUs, summing to 5.4 min.", "BoltzTraP2, band interpolation and Boltzmann transport, 3 runs (6 atoms, 4 bands): from 4 s (242 irreducible k-points) to 21 s (1,837 irreducible k-points) on 4 vCPUs (Intel Xeon), summing to 30 s.", "Together these used 89 vCPU-minutes."]}}